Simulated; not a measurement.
{"material": "amorphous Ge₄₀S₂₁Te₂₁Se₁₈", "family": "selector and phase-change alloys", "design": {"base": "Ge", "second": "Te", "second_percent": 21, "third": "S", "third_percent": 21, "fourth": "Se", "fourth_percent": 18}, "nominal_atomic_percent": {"Ge": 40.0, "S": 21.0, "Se": 18.0, "Te": 21.0}, "method": "One cell of this glass, which learned potentials quenched from the melt and DFT then relaxed. One cell's values scatter about the glass's. The melts were cooled under a load, which was chosen to bring six trial glasses near their measured densities. So fast a quench leaves more disorder than a real glass has, and the composition may really crystallise or unmix. VASP then calculated the cells in r²SCAN+rVV10 at one k-point, without spin. A cell counts as relaxed if no force is over 0.15 eV/Å. A learned potential proposes how the ions follow a strain or a field, and directions in which it slides are pinned. That can leave one cell's modulus a fifth too high. The moduli are Voigt's averages, an upper bound. Neighbours are counted within 0.4 Å of the sum of their covalent radii but not across four-membered rings, and their means are over the atoms. The mean bond length averages each kind of bond's median. The formation energy is from the elements' crystals and molecules, whose runs had their own cutoff and k-meshes, with no correction. The electrons' responses are plain r²SCAN's. The spectrum is of independent electrons on a finer mesh, with the empty bands raised by HSE06's shift. Tauc's line is fitted where α is 100,000 to 400,000 per cm. The index is at 1550 nm, from that spectrum alone. The index leaves out the defects' absorption, below the Tauc gap or under 0.25 eV in r²SCAN. A nearly gapless cell's index can be a fifth from the others'.", "check_against_measurements": {"summary": "Against measurements on chalcogenide films and glasses, this method's mean error, and its root-mean-square error in a change, were: density 3% low and 4% (32 cases, and 1 with no value); Young's modulus 14% low and 20% (32 cases); index 7% high and 11% (18 cases); dielectric constant κ 4% high and 24% (8 cases, and 2 with no value); Tauc gap 22% low and 29% (27 cases). Over amorphous materials of all sorts, they were 1% high and 2% for 50 bond lengths, and 1% high and 13% for 53 coordination numbers. Between like materials the Tauc gap did no better than predicting no change. There were too few cases to judge dielectric constant κ. No formation energy or thermal conductivity was compared.", "properties": {"density": {"bar": "met", "least_change_taken_as_resolved": "10%"}, "Young's modulus": {"bar": "missed, with an error in a change of 20%, against a bar of 13% and 44% for predicting no change", "least_change_taken_as_resolved": "22%"}, "refractive index": {"bar": "missed, with an error in a change of 11%, against a bar of 3.5% and 22% for predicting no change", "least_change_taken_as_resolved": "13%"}, "mean bond length": {"bar": "missed, with an error in a change of 2.7% among films, against a bar of 2% and 22% for predicting no change", "least_change_taken_as_resolved": "4%"}, "mean coordination number": {"bar": "missed, with an error in a change of 13% (15% among films), against a bar of 10% and 69% for predicting no change", "least_change_taken_as_resolved": "17%"}}, "failed": {"Tauc gap, between like materials": "an error in a change of 29%, against a bar of 9% and 24% for predicting no change"}}, "atoms_in_the_cell": {"Ge": 40, "S": 21, "Se": 18, "Te": 21}, "density_g_per_cm3": 4.53, "youngs_modulus_gpa": 28.526, "mean_coordination": 2.78, "mean_bond_length_angstrom": 2.469, "formation_energy_ev_per_atom": -0.122, "bulk_modulus_gpa": 21.755, "shear_modulus_gpa": 11.13, "failures": [], "structure_from_the_learned_potential": {"cubic_cell_side_angstrom": 14.14, "positions_angstrom": {"Ge": [[12.291, 8.617, 0.101], [1.203, 2.455, 1.42], [2.934, 4.049, 12.966], [1.446, 7.087, 11.993], [1.141, 11.922, 1.478], [11.144, 11.331, 5.937], [3.266, 1.469, 6.458], [5.533, 11.382, 1.503], [7.378, 1.445, 7.852], [11.575, 8.905, 8.38], [3.268, 12.101, 8.383], [2.088, 0.859, 10.498], [0.137, 2.429, 5.347], [7.578, 4.366, 13.112], [12.629, 9.389, 3.9], [12.782, 14.074, 13.184], [10.975, 0.552, 7.091], [8.717, 9.866, 13.293], [6.945, 0.678, 0.639], [8.705, 8.386, 10.132], [2.163, 10.717, 5.023], [3.762, 9.851, 11.071], [7.834, 1.999, 3.496], [11.782, 2.142, 10.589], [3.887, 9.389, 3.749], [6.275, 8.21, 6.844], [10.056, 1.852, 12.395], [8.893, 10.818, 9.427], [8.011, 4.766, 8.715], [5.895, 13.047, 10.689], [10.957, 5.7, 11.218], [14.096, 9.78, 5.982], [11.282, 2.166, 2.595], [12.277, 4.608, 14.051], [3.471, 6.4, 5.524], [0.895, 2.552, 8.937], [7.184, 9.559, 1.118], [6.303, 10.172, 4.273], [1.41, 12.644, 11.087], [4.784, 7.343, 13.292]], "S": [[1.004, 12.155, 3.776], [10.265, 3.289, 0.004], [13.463, 1.824, 12.155], [4.919, 10.827, 9.357], [3.446, 12.223, 6.207], [10.329, 9.303, 6.56], [11.285, 11.181, 3.727], [1.244, 4.86, 11.704], [1.011, 1.018, 7.151], [9.709, 12.84, 6.689], [10.56, 13.888, 12.922], [10.366, 7.058, 9.157], [3.589, 10.258, 1.654], [5.533, 9.177, 12.26], [8.771, 4.635, 10.992], [13.149, 11.642, 6.816], [1.29, 11.514, 9.129], [6.913, 10.307, 6.42], [2.898, 11.455, 12.347], [8.864, 7.827, 12.344], [8.184, 9.564, 3.134]], "Se": [[13.691, 8.08, 7.687], [3.888, 8.351, 6.823], [9.539, 2.405, 7.566], [2.536, 7.764, 13.949], [5.366, 4.932, 5.6], [5.873, 12.396, 3.602], [2.971, 7.22, 3.372], [8.16, 11.574, 11.703], [7.553, 13.461, 8.931], [5.391, 13.113, 14.053], [4.002, 0.133, 9.086], [11.322, 10.587, 9.977], [2.84, 4.422, 1.105], [13.524, 12.075, 12.128], [6.212, 3.057, 9.171], [12.224, 0.262, 9.157], [2.609, 8.006, 10.103], [12.117, 4.223, 9.586]], "Te": [[7.396, 1.663, 12.312], [6.299, 1.167, 5.507], [1.405, 5.252, 6.544], [13.273, 13.865, 1.536], [6.492, 7.121, 9.251], [5.84, 2.649, 1.902], [3.277, 3.837, 8.084], [5.072, 5.156, 11.83], [9.544, 3.878, 3.852], [13.269, 8.254, 11.839], [3.281, 1.487, 12.722], [11.244, 7.148, 3.836], [2.211, 1.652, 3.861], [0.056, 9.19, 1.787], [6.276, 7.134, 1.22], [10.926, 10.785, 0.153], [13.362, 4.051, 2.422], [12.268, 0.593, 4.799], [10.749, 6.695, 1.11], [8.974, 0.02, 2.132], [7.092, 6.682, 4.913]]}}, "structure_relaxed_by_dft": {"cubic_cell_side_angstrom": 14.12, "positions_angstrom": {"Ge": [[11.815, 8.597, 14.083], [1.101, 2.462, 1.386], [2.988, 3.995, 12.925], [1.514, 6.944, 11.671], [1.026, 11.728, 1.392], [11.153, 11.335, 5.952], [3.182, 1.433, 6.484], [5.398, 11.327, 1.436], [7.341, 1.467, 7.898], [11.704, 8.962, 8.46], [3.277, 12.051, 8.354], [2.128, 0.83, 10.523], [14.114, 2.49, 5.459], [7.558, 4.435, 13.121], [12.588, 9.263, 3.9], [12.727, 14.085, 13.146], [10.908, 0.612, 7.051], [8.646, 9.974, 13.324], [6.996, 0.552, 0.621], [8.844, 8.444, 10.18], [2.135, 10.705, 4.931], [3.832, 9.783, 11.002], [7.8, 1.775, 3.587], [11.814, 2.268, 10.569], [3.849, 9.352, 3.714], [6.37, 8.184, 6.806], [10.065, 2.015, 12.345], [8.98, 10.812, 9.305], [8.026, 4.738, 8.885], [5.96, 12.886, 10.689], [11.44, 5.931, 11.32], [14.074, 9.805, 5.882], [11.182, 2.151, 2.484], [12.05, 4.887, 0.124], [3.524, 6.345, 5.456], [0.889, 2.528, 8.986], [7.064, 9.533, 1.088], [6.237, 10.214, 4.249], [1.426, 12.59, 11.089], [4.725, 7.32, 13.269]], "S": [[1.153, 12.244, 3.661], [10.191, 3.338, 0.072], [13.469, 1.858, 12.144], [4.974, 10.787, 9.286], [3.444, 12.142, 6.17], [10.343, 9.351, 6.705], [11.216, 11.044, 3.747], [1.359, 4.695, 11.523], [0.96, 1.002, 7.179], [9.686, 12.848, 6.674], [10.519, 13.987, 12.802], [10.506, 7.112, 9.241], [3.476, 10.157, 1.57], [5.562, 9.158, 12.282], [8.768, 4.748, 11.108], [13.189, 11.689, 6.749], [1.311, 11.45, 9.133], [6.924, 10.323, 6.379], [2.902, 11.329, 12.308], [8.979, 7.93, 12.408], [8.084, 9.596, 3.106]], "Se": [[13.815, 8.194, 7.674], [3.982, 8.31, 6.732], [9.476, 2.492, 7.513], [2.421, 7.712, 13.702], [5.434, 4.888, 5.616], [5.699, 12.411, 3.52], [2.923, 7.171, 3.332], [8.168, 11.598, 11.591], [7.741, 13.593, 9.119], [5.476, 12.979, 13.885], [3.995, 0.11, 9.023], [11.375, 10.708, 9.985], [2.744, 4.434, 1.057], [13.545, 12.04, 12.195], [6.144, 3.067, 9.216], [12.162, 0.357, 9.138], [2.864, 7.911, 9.929], [12.288, 4.323, 9.557]], "Te": [[7.4, 1.703, 12.326], [6.207, 1.035, 5.603], [1.421, 5.234, 6.453], [13.235, 13.831, 1.516], [6.615, 7.213, 9.264], [5.712, 2.285, 2.044], [3.245, 3.837, 8.081], [5.086, 5.155, 11.786], [9.356, 3.819, 3.691], [13.395, 8.08, 11.437], [3.4, 1.441, 12.733], [11.297, 6.99, 4.234], [2.079, 1.814, 3.888], [13.922, 9.063, 1.671], [6.177, 7.087, 1.239], [10.686, 10.993, 0.359], [13.274, 4.066, 2.463], [12.207, 0.602, 4.774], [10.475, 6.708, 1.613], [8.981, 13.946, 2.127], [7.222, 6.587, 4.943]]}}, "run_times": ["melt and quench on a learned NEP in LAMMPS, and an anneal on PET-MAD-S 1.6, 6 runs (100 atoms): 1,198 to 1,264 s each on 4 vCPUs (AMD EPYC).", "r²SCAN+rVV10 relaxation in VASP, 6 runs (100 atoms): 361 to 944 s each on 16 vCPUs (AMD EPYC, Intel Xeon).", "r²SCAN response to a field in VASP, 4 runs (100 atoms): 1,571 to 3,294 s each on 16 vCPUs (AMD EPYC, Intel Xeon).", "r²SCAN+rVV10 force constants in VASP, 4 runs (100 atoms): 514 to 706 s each on 16 vCPUs (AMD EPYC, Intel Xeon).", "r²SCAN+rVV10 elastic constants in VASP, 6 runs (100 atoms): 737 to 891 s each on 16 vCPUs (AMD EPYC, Intel Xeon).", "HSE06 levels in VASP, 4 runs (100 atoms): 145 to 241 s each on 16 vCPUs (AMD EPYC, Intel Xeon).", "r²SCAN optical spectrum in VASP, 4 runs (100 atoms): 427 to 840 s each on 16 vCPUs (AMD EPYC, Intel Xeon)."]}